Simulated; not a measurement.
{"formula": "Au12In5Ga2", "space_group": "C2/m", "property": "Mössbauer parameters", "of": {"nucleus": "197Au"}, "method": {"name": "r²SCAN", "program": "dft", "known_error": "Those of linear gold(I) were 11 to 38% too small, and those of square-planar gold(III) up to 1.9 mm/s off, most of all where the measured one is near zero."}, "notes": ["Spin–orbit coupling is left out, which can move the gradients at and beside Au and In. In our tests it moved some heavy elements' by next to nothing, and Bi's in Bi₂Se₃ by over half.", "Where the asymmetry is near 1, the signs and Vzz's axis say little."], "values": {"sites": {"Au1": {"isomer_shift_mm_per_s": null, "quadrupole_splitting_mm_per_s": 1.92, "Vzz_1e21_V_per_m2": 17.8, "asymmetry": 0.34, "Vzz_axis": "at 54° to its shortest bond (to Ga)"}, "Au2": {"isomer_shift_mm_per_s": null, "quadrupole_splitting_mm_per_s": 0.61, "Vzz_1e21_V_per_m2": 5.63, "asymmetry": 0.39, "Vzz_axis": "towards a neighbouring In"}, "Au3": {"isomer_shift_mm_per_s": null, "quadrupole_splitting_mm_per_s": 1.45, "Vzz_1e21_V_per_m2": 12.8, "asymmetry": 0.68, "Vzz_axis": "at 85° to its shortest bond (to Ga)"}, "Au4": {"isomer_shift_mm_per_s": null, "quadrupole_splitting_mm_per_s": 1.21, "Vzz_1e21_V_per_m2": 10.1, "asymmetry": 0.89, "Vzz_axis": "at 75° to its shortest bond (to Ga)"}}}, "structure": {"cell": {"a": 11.979, "b": 8.932, "c": 7.263, "beta": 106.94}, "sites": [["Au", "4i", 0.1334, 0, 0.577], ["Au", "4i", 0.4924, 0, 0.7032], ["Au", "8j", 0.1271, 0.226, 0.2587], ["Au", "8j", 0.1444, 0.2289, 0.8533], ["In", "2a", 0, 0, 0], ["In", "4i", 0.2906, 0, 0.3656], ["In", "4i", 0.3322, 0, 0.9206], ["Ga", "4h", 0, 0.2402, 0.5]], "relaxed_in": "r²SCAN", "starting_structure": "a calculated one from the Alexandria database"}, "ground_state": {"method": "r²SCAN", "program": "dft", "energy_above_hull_meV_per_atom": 34, "magnetic_order": "none"}, "notes_on_the_results": {"notes": ["The parameters are for atoms at rest. Velocities are for the γ ray of 77.3 keV. The splitting has the sign of eQVzz, for the ground level's tabulated quadrupole moment Q of +547 mb (Stone, IAEA, INDC(NDS)-0833, 2021). A site's number counts its element's sites in the structure's order.", "At Au1 the isomer shift comes out as +1.91 mm/s.", "At Au2 the isomer shift comes out as +1.56 mm/s.", "At Au3 the isomer shift comes out as +1.94 mm/s.", "At Au4 the isomer shift comes out as +0.99 mm/s.", "By Löwdin's projections in the DFT code, Au1's d orbitals hold 9.68 electrons, and dxy + dx²−y² − (dxz + dyz)/2 − dz² is −0.01, with z along the axis of Vzz; Au3's d orbitals hold 9.69 electrons, and dxy + dx²−y² − (dxz + dyz)/2 − dz² is −0.05, with z along the axis of Vzz; Au4's d orbitals hold 9.69 electrons, and dxy + dx²−y² − (dxz + dyz)/2 − dz² is −0.03, with z along the axis of Vzz. These counts move charge from anions to cations, so they compare only between sites with like neighbours, and to about 0.03 electron. A positive imbalance makes Vzz more positive, but uneven p orbitals, which aren't counted, often outweigh it.", "The isomer shift is against a source in Pt, from the density at the nucleus by a straight line that is fitted to the measured shifts of 12 sites. It misses those by nearly a fifth of their range, so the shift isn't given as a value."]}, "run_times": {"this_property": ["r²SCAN single point with electric field gradients (19 atoms, 540 k-points): 73 s on 16 vCPUs (Intel Xeon).", "r²SCAN single point with electric field gradients on a coarser k-mesh as a check (19 atoms, 294 k-points): 45 s on 16 vCPUs (Intel Xeon).", "r²SCAN single point (19 atoms, 294 k-points): 54 s on 16 vCPUs (Intel Xeon).", "Together these used 46 vCPU-minutes."]}}